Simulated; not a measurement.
{"molecule": "AsHI", "what": "The cross section and rate for the ionisation of hydridoiodoarsenic by electrons, with its polarisability, in the gas", "formula": "HAsI", "about": "Each species is calculated as one molecule in vacuum, in its lowest form found. Molecules are chosen to fill series, and some have never been made.", "series": ["The ions of MHI, in the gas", "The ions of AsHX, in the gas", "The ions of AsHₙI, in the gas", "The ions of AsH₂₋ₙIₙ, in the gas"], "method": {"structure": "The lowest form found of the neutral, a doublet, from starts that the learned potential OrbMol-v2 proposed. It was relaxed in ωB97X-D3(BJ), in PySCF.", "cross_section": "The binary-encounter-Bethe (BEB) model of Kim and Rudd (Phys. Rev. A 50, 3954), a formula with no fitted constant, on the binding and kinetic energies of Hartree–Fock orbitals from PySCF 2.15.1. Those are in def2-TZVP. The level with the largest share (85%) of the orbital that ωB97X-D3(BJ)'s ion lacks is moved to ωB97M-V's vertical ionisation energy, as is any that lies above that, and the others keep Hartree–Fock's energies, which are often too deep. The rates depend strongly on those levels, so they're rougher than the peak. It's the total over all the ions that a collision gives, but leaves out excitation followed by autoionisation. Orbitals of like energies are listed together. Atoms beyond Ne have that basis uncontracted, and SBKJC core potentials, after Huo and Kim (Chem. Phys. Lett. 319, 576). Ionisation from those cores is left out.", "on_G₀W₀'s_levels": "The same sum, on ωB97X-D3(BJ)'s orbitals in that basis, with their binding energies from PySCF's G₀W₀ (density-fitted, by analytic continuation), and with no level moved. Each estimates a band of the photoelectron spectrum, without spin–orbit coupling, though beyond about 20 eV a real band often breaks up into satellites. Levels that DFT puts deeper than 40 eV only keep DFT's energies, and are marked so. A level's make-up is Löwdin's, in the free atoms' orbitals. Each spin has levels of its own, which only roughly stand for the ion's multiplets.", "dipole_and_polarisability": "ωB97M-V without its VV10 term, in PySCF, with all electrons in x2c-TZVPPall and diffuse functions. The polarisability is the electronic part alone, from the dipole in small static fields."}, "checks_against_measurements": ["On 13 measured peak cross sections of main-group molecules (etchants, CO2 and halides of Si, Ga, Ge and Sn), BEB on Hartree–Fock's levels is off by a mean of 1.54 Å² (20.6%), and it misses the limits that were set beforehand (20% in values, 50% in their differences, and 85% of those with the right sign). Its mean signed error is -9.8%, and its largest is 3.71 Å². Its differences between related molecules are 38% off, and 10 of the 11 that are clearly not zero have the right sign. On those 13, BEB on G₀W₀'s levels is off by 22.7%, and misses the limits too. On 7 more (alcohols, oxides of nitrogen and C2H2), which are too few to judge, the two are off by 12.5% and 20.6%, or 16.1% and 19.5% with a rough value for SiMe4.", "The rates, and the cross sections away from the peak, aren't checked.", "On 240 measured photoelectron bands up to 20 eV, of 50 small closed-shell molecules with no metal (matched in order), G₀W₀ is off by a mean of 0.24 eV (1.6%) and at most 1.0 eV, which passes the limit of 3% that was set beforehand. On 58 measured first bands of closed shells, many with heavy atoms, G₀W₀ is off by a mean of 0.15 eV (1.3%) and at most 0.5 eV, which passes the limit of 3% that was set beforehand. Radicals' aren't checked.", "On 16 measured polarisabilities (of hydrides, halides, three metallocenes and OsO4), ωB97M-V is off by a mean of 0.31 Å³ (3.6%), which passes the limit of 6% that was set beforehand, as do its trends. It had no case like this one, so this counts as unchecked."], "vertical_ionisation_energy_eV": {"ωB97M-V": 8.56, "PBE0-D3(BJ)": 8.56, "r²SCAN-D4": 8.59, "B2GP-PLYP-D3(BJ)": 8.43, "CCSD(T)": 8.4}, "Hartree–Fock_orbitals_[binding_eV,kinetic_eV,electrons]": [[9.1, 14.5, 1, "moved to the ionisation energy"], [9.9, 14.1, 2], [10.3, 12.3, 1], [11.2, 13.2, 1], [11.5, 13.4, 1], [11.7, 11.9, 1], [13.4, 13.7, 2], [20.2, 11.4, 1], [21.7, 11.5, 1], [24.9, 9.2, 1], [25.5, 8.9, 1]], "BEB_cross_section_Å²": {"10 eV": 0.239, "12 eV": 1.21, "15 eV": 3.16, "20 eV": 5.69, "30 eV": 8.45, "50 eV": 9.86, "70 eV": 9.62, "100 eV": 8.73, "200 eV": 6.26, "500 eV": 3.4, "1000 eV": 1.99}, "its_peak": {"eV": 53, "Å²": 9.88}, "BEB_rate_coefficient_for_Maxwellian_electrons_m³_per_s": {"kT = 2 eV": {"value": 5.9e-16, "with_the_methods'_highest_and_lowest_ionisation_energies": [5.9e-16, 6.2e-16]}, "kT = 3 eV": {"value": 4e-15, "with_the_methods'_highest_and_lowest_ionisation_energies": [4e-15, 4.1e-15]}, "kT = 5 eV": {"value": 2.2e-14, "with_the_methods'_highest_and_lowest_ionisation_energies": [2.2e-14, 2.2e-14]}, "kT = 10 eV": {"value": 9.1e-14, "with_the_methods'_highest_and_lowest_ionisation_energies": [9.1e-14, 9.2e-14]}}, "on_G₀W₀'s_levels": {"G₀W₀_levels_[binding_eV,kinetic_eV,electrons,make-up]": [[8.7, 14.6, 1, "64% As 4p, 35% I 5p"], [9.7, 14.5, 2, "80% I 5p"], [10.2, 12.3, 1, "90% I 5p"], [11.0, 12.0, 1, "65% I 5p, 35% As 4p"], [11.1, 13.3, 1, "51% I 5p, 37% As 4p"], [11.3, 13.5, 1, "49% I 5p, 39% As 4p"], [12.8, 13.8, 2, "42% As 4p, 26% H 1s"], [18.6, 11.5, 1, "52% As 4s, 21% I 5s"], [19.3, 11.6, 1, "49% As 4s, 29% I 5s"], [22.1, 9.2, 2, "67% I 5s, 22% As 4s"]], "BEB_cross_section_Å²": {"10 eV": 0.253, "12 eV": 1.35, "15 eV": 3.43, "20 eV": 6.07, "30 eV": 9.04, "50 eV": 10.5, "70 eV": 10.2, "100 eV": 9.2, "200 eV": 6.57, "500 eV": 3.55, "1000 eV": 2.08}, "its_peak": {"eV": 52, "Å²": 10.5}, "BEB_rate_coefficient_for_Maxwellian_electrons_m³_per_s": {"kT = 2 eV": 6.4e-16, "kT = 3 eV": 4.4e-15, "kT = 5 eV": 2.3e-14, "kT = 10 eV": 9.7e-14}, "agreement": "Its first level, at 8.66 eV, is within 1% of ωB97M-V's vertical ionisation energy without its spin–orbit shift. Its peak is 6% above that on Hartree–Fock's levels, and its rate at kT = 3 eV is 8% above theirs."}, "in_ωB97M-V": {"dipole_moment_D": 1.17, "mean_polarisability_Å³": 10.2}, "atoms_in_ωB97X-D3(BJ)_Å": "As 0.000 0.000 0.000; H -0.052 0.271 1.496; I 2.053 -1.400 0.172", "run_times": ["ωB97X-D3(BJ) relaxations of a neutral species, with its vibrations, and its single points in four functionals and with spin–orbit coupling, and its ions at that structure, its Hartree–Fock orbitals and its dipole in small fields, in PySCF (3 atoms): 186 s on 4 vCPUs (AMD EPYC).", "ωB97X-D3(BJ) single points of a neutral and its cation, with the neutral's Hartree–Fock orbitals and G0W0 levels, in PySCF (3 atoms): 36 s on 4 vCPUs (Intel Xeon)."]}